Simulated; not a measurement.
{"formula": "IrAgB", "space_group": "Fdd2", "property": "optical response and colour of a metal", "method": {"name": "r²SCAN", "program": "dft", "known_error": "In our tests on 21 metals, its reflectance near 633 nm missed the measured one by 4 percentage points in the median, but by 19 to 28 in copper, TiN and AuAl₂, and in an earlier test by 38 in VN."}, "notes": ["The spectrum is that of independent particles, without local fields or spin–orbit coupling. The free electrons' damping isn't calculated, but taken as 0.1 eV. The transitions between bands are smeared by 0.1 eV, and their lifetimes, which would smooth peaks and dips, are left out.", "A reflectance is a flat surface's at normal incidence, and the colour is that of its mirror reflection in daylight. They and ε are means over polarisations. The film is free-standing and has that mean ε, and the sunlight is AM1.5G. The sphere is far smaller than the wavelength, and a value for a range is a mean over photon energy.", "r²SCAN puts the filled d bands of Ag too high, so any transitions from them begin too low, in a true metal by some tenths of an eV.", "The lowest plasmon is taken as the first energy at which ε₁ rises through zero with an ε₂ under 2, or under 5 if that zero is sharp. The strongest peak of energy loss can lie far higher. Over 8 eV ε₁ often grazes zero, so the plasmon can be many eV wide, and another zero could have counted. Its energy hasn't been tested against measurement."], "values": {"unscreened_plasma_energy_of_free_electrons_eV": 3.11, "least_unscreened_plasma_energy_over_polarisations_eV": 2.44, "polarisation_of_plasmon_and_onset": "along c", "lowest_plasmon_eV": 17.75, "interband_onset_eV": null, "reflectance_percent": {"450 nm": 47, "550 nm": 48, "633 nm": 49, "650 nm": 49}, "permittivity_at_633_nm": {"ε1": 9.3, "ε2": 19}, "interband_ε2": {"0.5 eV": 53, "0.75 eV": 27, "1 eV": 20, "1.25 eV": 18, "1.5 eV": 15, "2 eV": 19, "3 eV": 15, "5 eV": 7.6}, "colour_CIELAB": {"L*": 75, "a*": 1, "b*": 1, "C*": 2}, "sunlight_absorbed_by_an_opaque_piece_percent": 49, "daylight_through_a_10_nm_film_percent": 24, "width_of_hyperbolic_range_eV": 0.0, "absorption_of_a_small_sphere_in_water_um2_per_um3": {"400 to 700 nm": 13, "700 to 1350 nm": 5.5}, "mean_interband_ε2_from_800_to_2500_nm": 24}, "structure": {"cell": {"a": 9.22, "b": 10.322, "c": 6.638}, "sites": [["Ir", "16b", 0.0035, 0.1352, 0], ["Ag", "16b", 0.1024, 0.1137, 0.6073], ["B", "16b", 0.0744, 0.2455, 0.2559]], "relaxed_in": "r²SCAN", "starting_structure": "a guess, made by putting other elements into another crystal's structure, and relaxing or resizing it with learned potentials"}, "ground_state": {"method": "r²SCAN", "program": "dft", "energy_above_hull_meV_per_atom": 39, "magnetic_order": "none"}, "notes_on_the_results": {"notes": ["The free electrons' plasma energy is 3.11 eV (2.4 along a, 3.2 along b and 3.5 along c). The plasmon is given for light polarised along c, where the crystal conducts best. That polarisation's ε₁ first rises through zero at 2.01 eV, but with an ε₂ of 13 that is too damped to count as a plasmon. The lowest zero that is sharp, or has little loss, is the plasmon at 17.75 eV.", "Up to 8 eV, the mean ε₂ of the transitions between bands has a local peak of 19 at 2.1 eV. For light polarised along c, the ε₂ of the transitions between bands is already over 1 at 0.3 eV, the lowest energy that is looked at, so no onset is given. A clear window, in which it stays under 1 just above the plasmon, is looked for only where the plasmon lies under 5 eV.", "At 633 nm, by axis, ε is 16 + 24i along a, 12 + 19i along b and −0.57 + 13i along c. Depending on the polarisation, it reflects 52% along a, 47% along b and 47% along c, a contrast of 5 points.", "The absorption of a small sphere of it in water has no strong, clear peak between 0.5 and 5 eV, but rises to 51 μm² per μm³ by 5 eV. The sphere's plasmon needs ε₁ near −3.5 and a small ε₂.", "From 6.58 eV to 8 eV, the highest that is looked at, ε₁ is negative for one polarisation and positive for another, and that is the widest of several such stretches. But to count as hyperbolic it has to be larger in size than ε₂ in both, and no such range is 0.05 eV wide. Within that stretch it comes nearest at 7.96 eV, where ε is −1.2 + 6.0i along a, −0.39 + 6.0i along b and 0.24 + 5.7i along c."]}, "run_times": {"this_property": ["r²SCAN single point with independent-particle optics (12 atoms, 8×8×8 k-mesh, 150 bands, k·p interpolation between the k-points): 4.8 min on 4 vCPUs (Intel Xeon)."]}}